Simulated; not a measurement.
{"formula": "Sr8Cu4Mn6O15S4", "space_group": "C2/m", "property": "electric field gradients and quadrupole couplings", "method": {"name": "r²SCAN", "program": "dft", "known_error": "In our tests on 74 crystals, none a known magnet or with a U, 83 quadrupole couplings lay typically 10% from the measured ones, but small ones can be far off, and in four salts with nearly degenerate d orbitals Fe's Mössbauer splittings were mostly 1.6 to 3 times too large."}, "notes": ["The gradients are for atoms at rest. Vzz is the tensor's principal value of largest size. A coupling is the size of eQVzz/h, for the isotope's tabulated quadrupole moment Q (Stone, IAEA, INDC(NDS)-0833, 2021). A site's number counts its element's sites in the structure's order.", "The remaining notes are on the crystal's structure and ground state.", "Without a U, r²SCAN can turn an insulating oxide or halide with moments into a metal.", "r²SCAN can give a metal moments that are too large, or that the real one lacks, and can choose the wrong order."], "caution": "The crystal's structure or ground state is in some doubt; see the notes after the results.", "values": {"sites": {"Sr1": {"Vzz_1e21_V_per_m2": 2.1, "asymmetry": 0.06, "isotope": "87Sr", "quadrupole_coupling_size_MHz": 15.5, "highest_NQR_line_MHz": 2.58}, "Sr2": {"Vzz_1e21_V_per_m2": -2.71, "asymmetry": 0.43, "isotope": "87Sr", "quadrupole_coupling_size_MHz": 20.0, "highest_NQR_line_MHz": 3.28}, "Cu1": {"Vzz_1e21_V_per_m2": -0.28, "asymmetry": 0.43, "isotope": "63Cu", "quadrupole_coupling_size_MHz": 1.5, "highest_NQR_line_MHz": 0.774}, "Cu2": {"Vzz_1e21_V_per_m2": -0.22, "asymmetry": 0.66, "isotope": "63Cu", "quadrupole_coupling_size_MHz": 1.15, "highest_NQR_line_MHz": 0.615}, "Mn1": {"Vzz_1e21_V_per_m2": -4.71, "asymmetry": 0.79, "isotope": "55Mn", "quadrupole_coupling_size_MHz": 37.6, "highest_NQR_line_MHz": 10.3}, "Mn2": {"Vzz_1e21_V_per_m2": 0.7, "asymmetry": 0.09, "isotope": "55Mn", "quadrupole_coupling_size_MHz": 5.62, "highest_NQR_line_MHz": 1.68}, "O1": {"Vzz_1e21_V_per_m2": 11.6, "asymmetry": 0.15, "isotope": "17O", "quadrupole_coupling_size_MHz": 7.16, "highest_NQR_line_MHz": 2.14}, "O2": {"Vzz_1e21_V_per_m2": 8.61, "asymmetry": 0.74, "isotope": "17O", "quadrupole_coupling_size_MHz": 5.33, "highest_NQR_line_MHz": 1.47}, "O3": {"Vzz_1e21_V_per_m2": 8.61, "asymmetry": 0.74, "isotope": "17O", "quadrupole_coupling_size_MHz": 5.33, "highest_NQR_line_MHz": 1.47}, "O4": {"Vzz_1e21_V_per_m2": 7.53, "asymmetry": 0.64, "isotope": "17O", "quadrupole_coupling_size_MHz": 4.66, "highest_NQR_line_MHz": 1.31}, "O5": {"Vzz_1e21_V_per_m2": 7.91, "asymmetry": 0.5, "isotope": "17O", "quadrupole_coupling_size_MHz": 4.9, "highest_NQR_line_MHz": 1.41}, "O6": {"Vzz_1e21_V_per_m2": 7.91, "asymmetry": 0.5, "isotope": "17O", "quadrupole_coupling_size_MHz": 4.9, "highest_NQR_line_MHz": 1.41}, "O7": {"Vzz_1e21_V_per_m2": 8.01, "asymmetry": 0.43, "isotope": "17O", "quadrupole_coupling_size_MHz": 4.96, "highest_NQR_line_MHz": 1.44}, "O8": {"Vzz_1e21_V_per_m2": 6.63, "asymmetry": 0.67, "isotope": "17O", "quadrupole_coupling_size_MHz": 4.11, "highest_NQR_line_MHz": 1.15}, "S": {"Vzz_1e21_V_per_m2": 1.89, "asymmetry": 0.12, "isotope": "33S", "quadrupole_coupling_size_MHz": 3.17, "highest_NQR_line_MHz": 1.59}}}, "structure": {"cell": {"a": 5.483, "b": 34.357, "c": 5.483, "beta": 90.3}, "sites": [["Sr", "8j", 0.2426, 0.0577, 0.7573], ["Sr", "8j", 0.2478, 0.1656, 0.7522], ["Cu", "4g", 0, 0.2501, 0], ["Cu", "4h", 0, 0.2501, 0.5], ["Mn", "4i", 0.242, 0, 0.2419], ["Mn", "8j", 0.2463, 0.388, 0.7463], ["O", "2a", 0, 0, 0], ["O", "2b", 0, 0.5, 0], ["O", "2c", 0, 0, 0.5], ["O", "4g", 0, 0.1145, 0], ["O", "4g", 0, 0.3817, 0], ["O", "4h", 0, 0.1183, 0.5], ["O", "4h", 0, 0.3783, 0.5], ["O", "8j", 0.219, 0.4463, 0.7192], ["S", "8j", 0.2495, 0.2089, 0.2499]], "relaxed_in": "r²SCAN", "starting_structure": "a calculated one from the Materials Project"}, "ground_state": {"method": "r²SCAN", "program": "dft", "energy_above_hull_meV_per_atom": 20, "magnetic_order": "ferrimagnetic", "kind_of_order_is_decided_in_this_method": false}, "notes_on_the_results": {"notes": ["By Löwdin's projections, Cu1's d orbitals hold 9.83 electrons, and dxy + dx²−y² − (dxz + dyz)/2 − dz² is 0.00, with z along the axis of Vzz; Cu2's d orbitals hold 9.83 electrons, and dxy + dx²−y² − (dxz + dyz)/2 − dz² is 0.00, with z along the axis of Vzz. These counts move charge from anions to cations, so they compare only between sites with like neighbours, and to about 0.03 electron. A positive imbalance makes Vzz more positive, but uneven p orbitals, which aren't counted, often outweigh it.", "At Sr1, Sr2, Mn1, Mn2, O1, O2, O3, O4, O5, O6, O7, O8 and S, a coarser mesh of k-points may change the gradient by up to a quarter, or by 0.04 × 10²¹ V/m² where it is small.", "The gradients are those of the magnetic state, whose order, uneven filling of the orbitals or slight distortion can give a site a gradient or an asymmetry that the structure's symmetry forbids. Where it makes a site's atoms differ, the largest is given. Vzz runs from −0.28 to +0.07 at Cu1, from −0.22 to −0.07 at Cu2, from +1.94 to +2.10 at Sr1, from −2.71 to −2.36 at Sr2, from −0.57 to +0.70 at Mn2, from +4.78 to +6.63 at O8 and from +1.71 to +1.89 at S. An NQR line leaves out the hyperfine field of that order, which would split it.", "The remaining notes are on the crystal's structure and ground state.", "The magnetic order is undecided, since the lowest states are too close to rank with confidence.", "In its magnetic order, a distortion shifts atoms by up to 0.03 Å, which is averaged out in the structure that is given."]}, "run_times": {"this_property": ["r²SCAN single point with electric field gradients, 2 runs (37 atoms, spin-polarised): 3.7 min (112 k-points) and 7.3 min (196 k-points) on 16 vCPUs (AMD EPYC).", "r²SCAN single point (37 atoms, 196 k-points, spin-polarised): 8.0 min on 16 vCPUs (AMD EPYC).", "Together these used 5.0 vCPU-hours."]}}